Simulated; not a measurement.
{"formula": "HgCd4Te5", "space_group": "R3m", "property": "Pockels effect", "method": {"name": "r²SCAN perturbation theory for χ⁽²⁾, the Raman tensors and the Born charges, and r²SCAN+rVV10 finite displacements for the vibrations at Γ, in a clamped cell at 0 K and at low optical frequency", "program": "The DFT code, with our own scripts for combining those by Veithen, Gonze and Ghosez's formula", "known_error": "The error of these figures isn't known, since our tests against measurement counted no such run."}, "notes": ["If spin–orbit coupling, which this response leaves out, makes the real gap narrower than r²SCAN's is without it, the electrons' response is probably larger, and if it closes or inverts the gap these values don't hold.", "The remaining notes are on the crystal's structure and ground state.", "The ground state's two gaps alone don't show whether spin–orbit coupling has inverted the bands.", "Without spin–orbit coupling, a narrow gap in r²SCAN+rVV10 of a compound of Sb, Te, Hg or Tl can be too wide as well as too narrow.", "With spin–orbit coupling a gap in r²SCAN+rVV10 is usually too narrow, unless the bands are inverted, so it needn't be nearer the real one than the gap without."], "caution": "Some of these results are doubtful; see the notes after them.", "values": {"largest_r_pm_per_V": null, "largest_n3r_pm_per_V": null, "largest_n3r_over_the_permittivity_along_the_field_pm_per_V": null}, "structure": {"cell": {"a": 4.61, "c": 56.435}, "sites": [["Hg", "3a", 0, 0, 0], ["Cd", "3a", 0, 0, 0.2], ["Cd", "3a", 0, 0, 0.3999], ["Cd", "3a", 0, 0, 0.5999], ["Cd", "3a", 0, 0, 0.8], ["Te", "3a", 0, 0, 0.0501], ["Te", "3a", 0, 0, 0.25], ["Te", "3a", 0, 0, 0.45], ["Te", "3a", 0, 0, 0.6499], ["Te", "3a", 0, 0, 0.85]], "relaxed_in": "r²SCAN+rVV10", "starting_structure": "a calculated one from the Alexandria database"}, "ground_state": {"method": "r²SCAN+rVV10", "program": "dft", "energy_above_hull_meV_per_atom": 2, "magnetic_order": "none"}, "notes_on_the_results": {"notes": ["This run failed a check, so its figures are only in these notes, as calculated, and aren't given as values. In r²SCAN+rVV10 the least direct gap is only 0.62 eV, under our limit of 0.7 eV, below which a response of third order depends strongly on the gap, and may not be converged.", "The electrons' response keeps r²SCAN's own gap, which is about 0.7 eV on its k-mesh, though a mesh can miss the band edges. The cell is clamped, as above its acoustic resonances, so the part that a piezoelectric strain adds is left out.", "r in pm/V, with its electrons' and its ions' parts in brackets, and x along a and z along c: r₃₃ = −8.16 (−7.44, −0.72), r₂₂ = +7.68 (+6.83, +0.86), r₁₃ = +5.10 (+3.95, +1.15), r₅₁ = +4.77 (+4.16, +0.60), and symmetry gives the rest.", "The largest coefficient for any polarisation of the light and direction of the field is 10.5 pm/V, for light polarised at θ = 72° from z and φ = −30° from x, and a field at θ = 69° from z and φ = −30° from x. The clamped permittivity along that field is 12.7.", "Of that coefficient, taken as positive, the electrons give +9.07 pm/V and the ions +1.40. The ions' largest parts come from the vibrations at 17 cm⁻¹ (+0.36 pm/V, with its kinetic energy 47% on Hg, 37% on Te and 16% on Cd), 141 cm⁻¹ (+0.30 pm/V, with 52% on Cd and 48% on Te) and 114 cm⁻¹ (+0.21 pm/V, with 67% on Te and 31% on Hg).", "The electrons' refractive index n at low frequency is 2.973 for light polarised across c and 2.895 along it. A field E changes the refractive index n by −n³rE/2.", "The product n³r reaches 273 pm/V, for about the same light and field as r.", "The ratio of n³r to the clamped permittivity along the field reaches 21.5 pm/V, for about the same light and field as r."]}, "run_times": {"this_property": ["r²SCAN DFPT Raman tensors and χ⁽²⁾ with their ground state (10 atoms, 25 k-points, 200-point k-mesh for the density and further k-points of its own for the field's response): 30 min on 16 vCPUs (AMD EPYC).", "r²SCAN+rVV10 finite-difference Γ-point phonons with their ground state (10 atoms, 128 k-points): 2.5 min on 16 vCPUs (AMD EPYC).", "r²SCAN DFPT permittivity and Born charges with their ground state (10 atoms, 128 k-points, further k-points of its own for the field's response): 1.7 min on 16 vCPUs (AMD EPYC).", "Together these used 9.0 vCPU-hours."]}}